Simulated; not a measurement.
{"formula": "FrV(SO4)2", "space_group": "P-3", "property": "electric field gradients and quadrupole couplings", "method": {"name": "r²SCAN+U (U = 1 eV on V)", "program": "dft", "known_error": "In our tests on 74 crystals, none a known magnet or with a U, 83 quadrupole couplings lay typically 10% from the measured ones, but small ones can be far off, and in four salts with nearly degenerate d orbitals Fe's Mössbauer splittings were mostly 1.6 to 3 times too large."}, "notes": ["The gradients are for atoms at rest. Vzz is the tensor's principal value of largest size. A coupling is the size of eQVzz/h, for the isotope's tabulated quadrupole moment Q (Stone, IAEA, INDC(NDS)-0833, 2021). A site's number counts its element's sites in the structure's order.", "We haven't compared a gradient at Fr with measurement, so the known error doesn't cover it.", "The gradients are those of the magnetic state, whose order, uneven filling of the orbitals or slight distortion can give a site a gradient or an asymmetry that the structure's symmetry forbids. Where it makes a site's atoms differ, the largest is given. An NQR line leaves out the hyperfine field of that order, which would split it.", "The values leave out spin–orbit coupling.", "The remaining notes are on the crystal's structure and ground state.", "Nearly all the compounds of Fr from which the hull is built are copies of like elements' compounds, so a missing competing phase is likelier than usual.", "In our tests on oxides, the gap in r²SCAN with a U missed measured ones by 0.5 eV on average, and was about as often too wide as too narrow.", "r²SCAN+U can choose the wrong magnetic order, or give one to a crystal that really has none."], "caution": "The crystal's structure or ground state is in some doubt; see the notes after the results.", "values": {"sites": {"Fr": {"Vzz_1e21_V_per_m2": 7.7, "asymmetry": 0.0}, "V": {"Vzz_1e21_V_per_m2": 7.58, "asymmetry": 0.0, "Vzz_axis": "along c", "isotope": "51V", "quadrupole_coupling_size_MHz": 9.53, "highest_NQR_line_MHz": 2.04}, "S": {"Vzz_1e21_V_per_m2": -2.76, "asymmetry": 0.0, "isotope": "33S", "quadrupole_coupling_size_MHz": 4.63, "highest_NQR_line_MHz": 2.32}, "O1": {"Vzz_1e21_V_per_m2": 12.9, "asymmetry": 0.0, "isotope": "17O", "quadrupole_coupling_size_MHz": 8.0, "highest_NQR_line_MHz": 2.4}, "O2": {"Vzz_1e21_V_per_m2": 14.3, "asymmetry": 0.1, "isotope": "17O", "quadrupole_coupling_size_MHz": 8.84, "highest_NQR_line_MHz": 2.65}}}, "structure": {"cell": {"a": 4.91, "c": 9.076}, "sites": [["Fr", "1a", 0, 0, 0], ["V", "1b", 0, 0, 0.5], ["S", "2d", "1/3", "2/3", 0.3156], ["O", "2d", "1/3", "2/3", 0.1554], ["O", "6g", 0.0726, 0.3618, 0.3704]], "relaxed_in": "r²SCAN+U (U = 1 eV on V)", "starting_structure": "a guess, made by putting other elements into another crystal's structure, with its cell estimated from like compounds, by learned potentials and a fit to DFT's volumes"}, "ground_state": {"method": "r²SCAN+U", "program": "dft", "energy_above_hull_meV_per_atom": 0, "magnetic_order": "ferromagnetic", "kind_of_order_is_decided_in_this_method": false}, "notes_on_the_results": {"notes": ["By Löwdin's projections, V's d orbitals hold 3.14 electrons, and dxy + dx²−y² − (dxz + dyz)/2 − dz² is +0.50, with z along the axis of Vzz. These counts move charge from anions to cations, so they compare only between sites with like neighbours, and to about 0.03 electron. A positive imbalance makes Vzz more positive, but uneven p orbitals, which aren't counted, often outweigh it.", "The remaining notes are on the crystal's structure and ground state.", "The magnetic order is undecided, since the lowest states are too close to rank with confidence.", "The electrons with a U may settle in several states, and this is the lowest that a search found in this cell."]}, "run_times": {"this_property": ["r²SCAN+U single point with electric field gradients (12 atoms, 256 k-points, spin-polarised): 18 s on 16 vCPUs (Intel Xeon).", "r²SCAN+U single point (12 atoms, 256 k-points, spin-polarised): 23 s on 16 vCPUs (Intel Xeon).", "Together these used 11 vCPU-minutes."]}}